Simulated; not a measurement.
{"step": "CoO(acac)* → Co(acac)* + O*", "abbreviations": {"acac": "acetylacetonate, C5H7O2"}, "face": "Co(0001)", "about": "Part of a network of reactions for the thermal atomic layer deposition of Co on itself. The slab was cut from the crystal at rev-vdW-DF2's lattice (a = 2.478, c = 4.003 Å), and is 6.0 Å thick, with its lowest 50% of atoms held. It's a magnet in rev-vdW-DF2, with up to 1.7 μB on an atom, and the learned potentials that proposed its structures take no spin. In rev-vdW-DF2's tests of this slab with Cl, CO and an adatom, a finer k-mesh than the energies' moved an energy of adsorption by up to 0.02 eV (1.2%), a wider cell (where the site was the same) by 0.01 eV (0.7%), and more held layers by 0.02 eV (0.9%), where the percentages are of those energies' mean size. r²SCAN+rVV10 makes the clean slab a stronger magnet than rev-vdW-DF2 does (1.80 μB an atom against 1.67), and can stand apart on it: counted from CH₄ and H₂, it puts a C atom 0.67 eV higher, against at most 0.13 on the pure metals without spin.", "method": "Plane-wave PAW DFT in our DFT code. rev-vdW-DF2 made the structures and vibrations, from starts that learned potentials proposed, and r²SCAN+rVV10, optB88-vdW and RPBE are single points on those structures. optB88-vdW is close kin to rev-vdW-DF2, so their agreement shows little, and RPBE has no dispersion, so it binds large fragments too weakly. A star marks what is adsorbed. Each fragment is alone in its cell on a clean face, where a film that grows is crowded and rough. Energies are electronic, with no zero-point energy unless they say so. The slab is Co64, with its lowest 32 atoms held, in a cell of 0.85 nm² by 22.5 Å, with a dipole correction. Its k-mesh is 2×2 shifted for structures and 3×3 shifted for energies, which are extrapolated from a Gaussian smearing of 0.2 eV. Each energy had a search for lower electronic states. rev-vdW-DF2's also tested for a magnet, and the other methods have spin only where it found one. Wavenumbers are with the slab held still, so by the reduced mass the stretch of a bond to one of its atoms is too low, by up to about half where that atom is much the lighter. Reactants and products are each at their lowest found, and apart, from runs that aren't among those timed here. Atoms count as bonded within 1.22 times the sum of their covalent radii plus 0.1 Å, and hollows of different stacking aren't told apart.", "search": "The learned potential PET-MAD began 18 scans and 40 guesses with the bonds half made, and refined the lowest, which it also tried at 24 other places. Another learned potential climbed from 32 copies of the lowest tops. DFT tried 4 of the lowest paths, and a lower one may exist. Moves between sites and conformers are taken to be faster than the step. One calculator jumped between all these structures, which is the likely cause of any warning on its trajectory's energy.", "known_errors": ["Against 15 barriers of small molecules on Ru, Rh, Ir and NiAl, derived from measurements (three are those of functionals that match molecular beams, one of them RPBE), the mean absolute error was 0.41 eV (46% of the mean size) in rev-vdW-DF2, 0.50 (55%) in r²SCAN+rVV10, 0.35 (39%) in optB88-vdW and 0.16 (18%) in RPBE. On average rev-vdW-DF2 put the 7 from the gas 0.56 eV (77%) too low, the 5 splittings on the surface 0.29 eV (31%) too low and the 3 recombinations 0.28 eV (22%) too high. In rev-vdW-DF2, 29 differences between them of over 0.2 eV (0.87 on average) were 58% off, and 86% had the right sign. So rev-vdW-DF2 missed our pass mark (0.2 eV and 25%, with differences under 50% off and 85% right in sign). RPBE met it. Trends between faces are barely tested. No measured case had a halogen, a precursor or a large ligand, or was on Mo or a silicide.", "In all 26 whole reactions that were checked against tabulated enthalpies (of metal halides, carbonyls and RuO₄), all four methods put the way from the gaseous precursor to the film too far uphill, by a mean 1.6 to 1.9 eV a molecule (47% to 57% of the mean size). Their spread doesn't show this error, and how it's shared among the steps is unknown.", "A random 162 steps were searched again on PET-MAD alone, about three times as hard and from another seed. In rev-vdW-DF2 its top was over 0.1 eV lower (about 14% of a typical barrier) in 24, and that much higher in 11. Only 10 of the lower ones were converged saddles that lead to the products, and those were at most 0.5 eV lower.", "As a test of the program alone, VASP made r²SCAN+rVV10 single points on the same structures for 1099 steps of smaller fragments without spin. Its barriers differed from our DFT code's by a mean 0.004 eV (0.6% of their mean size), and by at most 0.03."], "outcome": "The top is a saddle that was converged on DFT's forces, with a negative curvature along its mode. DFT relaxations from its two sides gave the structures before and after it. Those could stop at 0.05 eV/Å, so either may be a shelf and no true minimum.", "top_above_the_reactants_eV": {"rev-vdW-DF2": 0.41, "r²SCAN+rVV10": 0.42, "optB88-vdW": 0.42, "RPBE": 0.95, "range": "0.54 eV, 98% of their mean size (0.01 eV without RPBE)"}, "reaction_energy_eV": {"rev-vdW-DF2": 0.05, "r²SCAN+rVV10": 0.24, "optB88-vdW": 0.19, "RPBE": 0.94, "range": "0.89 eV, 251% of their mean size (0.19 eV without RPBE)", "signs": "agree"}, "rates": {"about": "By transition-state theory, at kT/h over the highest in free energy of the top and the two sides, with no tunnelling, diffusion or count of equivalent paths. Where two fragments meet, a constant is per site, and is to be multiplied by both coverages. The adsorbate's atoms vibrate harmonically on a rigid slab, with imaginary modes and those under 50 cm⁻¹ raised to that, which understates the entropy of what is loosely bound.", "°C": [200, 300, 400], "forward": {"rev-vdW-DF2_zero_point_change_to_the_top_eV": -0.05, "rev-vdW-DF2_prefactor_over_the_top_at_300_°C_per_s": "9.3e+11", "log10_rate_constant_per_s": {"rev-vdW-DF2": [8.1, 8.8, 9.3], "r²SCAN+rVV10": [8.0, 8.7, 9.2], "optB88-vdW": [7.9, 8.7, 9.2], "RPBE": [2.3, 4.0, 5.2], "range": [5.8, 4.8, 4.1], "range_without_RPBE": [0.2, 0.1, 0.1]}}, "backward": {"rev-vdW-DF2_zero_point_change_to_the_top_eV": 0.03, "rev-vdW-DF2_prefactor_over_the_top_at_300_°C_per_s": "1.4e+13", "log10_rate_constant_per_s": {"rev-vdW-DF2": [8.9, 9.7, 10.2], "r²SCAN+rVV10": [10.9, 11.3, 11.6], "optB88-vdW": [10.3, 10.8, 11.2], "RPBE": [12.7, 12.8, 12.9], "range": [3.8, 3.1, 2.7], "range_without_RPBE": [2.0, 1.6, 1.4]}}}, "in_rev-vdW-DF2": {"apart": {"CoO(acac)*": "Co to 3 Co; O to 1 Co; O to 3 Co", "Co(acac)*": "Co to 4 Co; C to 1 Co (×2); O to 2 Co; C to 3 Co", "O*": "O to 3 Co"}, "along_the_path": {"before": {"eV_against_the_top_on_the_structures_mesh": -0.26, "parting_Co1–O16_Å": 1.89, "bonded": "Co to 3 Co; C to 1 Co; O to 3 Co"}, "top": {"eV_against_the_top_on_the_structures_mesh": 0.0, "parting_Co1–O16_Å": 2.52, "bonded": "Co to 3 Co; C to 1 Co; O to 1 Co; O to 3 Co"}, "after": {"eV_against_the_top_on_the_structures_mesh": -0.01, "parting_Co1–O16_Å": 2.95, "bonded": "Co to 3 Co; C to 1 Co; O to 1 Co; O to 3 Co"}}, "at_the_top": {"bonds_to_the_slab_Å": {"Co1–Co(s)": [2.18, 2.43, 2.5], "C8–Co(s)": [2.2], "O15–Co(s)": [2.14], "O16–Co(s)": [1.86, 1.89, 1.9]}, "own_bonds_Å": {"C2–C6": 1.5, "Co1–O7": 1.96, "C6–O7": 1.27, "C6–C8": 1.44, "C8–C10": 1.45, "C10–C11": 1.51, "Co1–O15": 2.07, "C10–O15": 1.31}, "bader_charge_e": -1.05, "bader_charges_e": {"Co1": 0.65, "C2": 0.01, "C6": 0.8, "O7": -1.13, "C8": -0.16, "C10": 0.63, "C11": 0.01, "O15": -1.11, "O16": -0.96}, "work_function_eV": {"clean": 5.21, "with_it": 4.18}, "d_band_centre_of_the_bonded_atoms_when_clean_eV": -1.39, "moment_of_the_cell_μB": {"clean": 106.89, "with_it": 108.23}, "largest_move_of_a_slab_atom_Å": 0.17, "wavenumbers_cm-1": "13 56 72 86 106 117 148 171 190 199 216 239 259 283 289 346 383 412 455 468 526 580 637 793 872 899 965 984 991 997 1146 1208 1308 1338 1340 1388 1401 1408 1413 1427 1478 2903 2937 2967 3001 3014 3035 3043", "structure_Å": "Co1 0.00 0.00 1.79; C2 0.86 3.77 3.44; H3 0.83 3.70 4.54; H4 0.47 4.74 3.13; H5 1.92 3.68 3.14; C6 0.07 2.62 2.87; O7 0.58 1.47 2.96; C8 -1.25 2.88 2.36; H9 -1.64 3.87 2.62; C10 -2.25 1.84 2.34; C11 -3.60 2.12 2.95; H12 -3.48 2.11 4.05; H13 -3.98 3.12 2.66; H14 -4.33 1.35 2.67; O15 -1.95 0.57 2.18; O16 2.42 -0.49 1.25; Co(s) 1.19 -1.28 0.09; Co(s) 0.01 1.02 -0.14; Co(s) -1.24 -1.25 0.01; Co(s) -1.22 3.10 0.17; Co(s) -2.47 0.89 0.13; Co(s) 3.73 -1.23 0.10; Co(s) 2.47 0.98 0.07"}}, "doubts": ["Some of these results are doubtful; see the notes after them."], "notes_on_the_results": {"doubts": ["On a rigid slab the saddle has no imaginary mode, so its lowest one is left out of the rates."]}, "run_times": ["a search for a fragment's poses with the learned potential PET-MAD (80 atoms): 663 s on 16 vCPUs (Intel Xeon).", "a search for a step's saddles with the learned potential PET-MAD (80 atoms): 968 s on 16 vCPUs (Intel Xeon).", "rev-vdW-DF2 search for a saddle and its ends in our DFT code, with the learned potential PET-MAD choosing the steps, 2 runs (80 atoms): 1,507 to 1,881 s each on 16 vCPUs (AMD EPYC, Intel Xeon).", "rev-vdW-DF2 relaxation of a slab in our DFT code (64 atoms): 82 s on 16 vCPUs (Intel Xeon).", "rev-vdW-DF2 single point on a slab in our DFT code, with a search for lower electronic states, 3 runs (64 to 80 atoms): 138 to 487 s each on 16 vCPUs (Intel Xeon).", "r²SCAN+rVV10 single point on a slab in our DFT code, with a search for lower electronic states, 2 runs (64 to 80 atoms): 241 to 683 s each on 16 vCPUs (AMD EPYC, Intel Xeon).", "optB88-vdW single point on a slab in our DFT code, with a search for lower electronic states, 2 runs (64 to 80 atoms): 277 to 313 s each on 16 vCPUs (AMD EPYC, Intel Xeon).", "RPBE single point on a slab in our DFT code, with a search for lower electronic states, 2 runs (64 to 80 atoms): 124 to 129 s each on 16 vCPUs (AMD EPYC).", "searches for saddles and their ends with a learned potential, and not DFT (80 atoms): 27 s on one shared H100.", "rev-vdW-DF2 force constants of an adsorbate by finite differences in our DFT code, 3 runs (80 atoms): 726 to 1,582 s each on 16 vCPUs (AMD EPYC, Intel Xeon)."]}